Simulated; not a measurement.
{"title": "On fluorinated wurtzite ZnO(10-10), with 11.9 F per nm², one Zn atom takes 1 CF₃COO in exchange for the surface's halide", "sort": "ligand exchange", "process": "A model of a step in thermal atomic layer etching. Materials and reagents are varied systematically, so this pair needn't be a known or workable etch.", "surface": "fluorinated wurtzite ZnO(10-10), with 11.9 F per nm². The reacting atom is one of the top Zn atoms, chosen for its bonds to F. It starts with 4 F and 1 O as neighbours, of which no F is terminal.", "notation": "Each energy is that of its equation's right side less the left, so it's negative where energy is released. What isn't in square brackets is a gas.", "series": [{"series": "On fluorides and fluorinated surfaces, a metal atom takes 1 CF₃COO in exchange for the surface's halide", "what_changes": "the surface", "here": "fluorinated wurtzite ZnO(10-10), with 11.9 F per nm²"}, {"series": "On fluorinated wurtzite ZnO(10-10), with 11.9 F per nm², one Zn atom takes 1 of an anionic ligand in exchange for the surface's halide", "what_changes": "the ligand", "here": "CF₃COO"}, {"series": "On fluorinated wurtzite ZnO(10-10), with 11.9 F per nm², one Zn atom takes one CF₃COO after another", "what_changes": "their number", "here": 1}], "method": {"slab": "The slab was cut from the bulk crystal, with 4 bilayers, of which the lowest 2 are held. Some of the top layer's O were each exchanged for two F, at places that were sought with the learned potential PET-MAD and ranked in r²SCAN+rVV10. That layer is an oxyfluoride, with about a quarter of the F below the surface. Its back has the same ending, which is held too. For this record DFT relaxed all but the 72 held atoms of the slab's 144 (Zn₆₄O₄₈F₃₂), in a periodic cell of 12.23 by 12.23 Å at 116° (1.34 nm²) that is 32.5 Å high.", "dft": "Plane-wave PAW DFT in our DFT code, with a cutoff of 570 eV (around which the plane waves fade out), the Γ point alone, Gaussian smearing of 0.02 eV and a dipole correction. Each gas is one molecule in a box, at the same cutoff. Structures were converged on r²SCAN+rVV10's own forces, to 0.03 eV/Å unless a doubt says otherwise, by our optimiser, in which a learned potential only chooses the next point. Each energy is then a single point with a search for lower electronic states, magnetic ones included. The values in HSE06-D3(BJ), rev-vdW-DF2, RPBE and ωB97M-V are such single points on r²SCAN+rVV10's structures, and not those methods' own minima or saddles. RPBE has no dispersion term, so can put a state that dispersion binds, as it does a large adsorbed molecule, far too high.", "search": "Each changed surface was searched with the potential PET-MAD-S 1.6, learned from r²SCAN without spin, with D3(BJ) added, in 144 to 624 relaxations from random starts, short hot dynamics, ligands placed anew and hops of anions. Only forms in which every ligand is whole and bonded to the reacting atom, and no other metal atom has moved by over 1.6 Å, were counted. Those counts include a deeper search, from new starts and with more moves of anions, for the surface without its Zn atom and 2 F. The vacancy was also searched without the limit on moves, which gained 0.1 eV at most. More starts were then made from these states' forms and their relatives' (with other ligands, or more or fewer, on this slab or a like one), and most were first relaxed and ranked with a second learned potential. Such a start led DFT to the given form of [the surface with 1 CF₃COO on its Zn atom and 1 F fewer]. This record's counts and times leave out that ranking, and the starts that weren't kept. Molecules' shapes and spins were searched with the learned potential OrbMol-v2. DFT relaxed the lowest one or few of each, and its own lowest is given. A lower form may exist."}, "known_errors": ["This sort missed our check against the temperatures at which chlorosilanes and TiCl₄ begin to etch fluoride powders, which tests only an order. Over 17 cases, the energy of an atom's whole removal from one flat face in r²SCAN+rVV10 put 28 of 38 like pairs (74%) in the measured order, where the mark was 75% and chance gives 50%. Those cases rest on seven slabs, and no other ligand or sort of surface was tested.", "A search with twice the effort and another seed led DFT to a form of one of the changed surfaces over 0.1 eV lower in 11 of 46 repeated cases (by up to 1.33 eV). Those repeats were made without any deeper search. On halides, slabs with 1.5 to 2.1 times the atoms changed 12 cases' energies by 0.076 eV on average (2.1% of their mean size), and by at most 0.22. VASP, on the same structures and where it found the same total moments, changed 26 cases' energies by 0.035 eV on average (1.3% of their mean size), and by at most 0.18. A finer k-mesh changed 24 cases' energies by 0.007 eV on average (0.2% of their mean size), and by at most 0.08.", "With two or more ligands on the atom, one search alone can miss a far lower form. ", "Molecules and crystals passed our check of the changes between like cases, against measured or tabulated enthalpies, which include the vibrations that these energies lack. r²SCAN+rVV10's mean errors, with their shares of the enthalpies' mean size, were 0.17 eV (5%) for 19 sublimations of halides, 0.10 eV (9%) for 13 gaseous dimers and adducts, 0.31 eV (33%) for 9 gas reactions that each exchange two to four F for Cl (half of it from InF₃ alone) and 0.33 eV (35%) for 4 reactions that form gaseous acetylacetonates. In the first two groups its values mostly lie above the enthalpies. On r²SCAN+rVV10's structures the four shares were 4, 8, 50 and 52% in HSE06-D3(BJ); 11, 10, 39 and 46% in rev-vdW-DF2; 43, 42, 41 and 53% in RPBE; 4, 5, 35 and 24% in ωB97M-V.", "Energies are electronic ones, extrapolated to no smearing, with no zero-point, thermal or entropy terms and no spin–orbit coupling. They hold for this slab and coverage, and the slab's size wasn't varied for this case.", "These are differences between minima. No barrier was calculated, nor any decomposition of the ligands, and each gas is the one written molecule, though some would condense or form larger ones."], "values": [{"quantity": "energy to take up the last ligand from its acid", "definition": "[the starting surface] + CF₃COOH → [the surface with 1 CF₃COO on its Zn atom and 1 F fewer] + HF", "eV": {"r²SCAN+rVV10": -0.7, "HSE06-D3(BJ)": -0.5, "rev-vdW-DF2": -0.26, "ωB97M-V": -0.64}}, {"quantity": "energy for the atom to leave with its ligands", "definition": "[the surface with 1 CF₃COO on its Zn atom and 1 F fewer] → [the surface without its Zn atom and 2 F] + ZnF(CF₃COO)", "eV": {"r²SCAN+rVV10": 3.33, "HSE06-D3(BJ)": 2.96, "rev-vdW-DF2": 2.43, "RPBE": 0.87, "ωB97M-V": 3.18}, "agreement": "The 4 methods with dispersion agree on the sign, and span 0.90 eV, or 27% of r²SCAN+rVV10's value. RPBE, without dispersion, has the same sign as r²SCAN+rVV10."}, {"quantity": "energy for the atom to leave as its plain halide", "definition": "[the starting surface] → [the surface without its Zn atom and 2 F] + ZnF₂", "eV": {"r²SCAN+rVV10": 2.76, "HSE06-D3(BJ)": 2.6, "rev-vdW-DF2": 2.21, "RPBE": 1.41, "ωB97M-V": 2.68}, "agreement": "The 4 methods with dispersion agree on the sign, and span 0.55 eV, or 20% of r²SCAN+rVV10's value. RPBE, without dispersion, has the same sign as r²SCAN+rVV10."}, {"quantity": "energy of the whole removal from this site", "definition": "[the starting surface] + CF₃COOH → [the surface without its Zn atom and 2 F] + ZnF(CF₃COO) + HF", "eV": {"r²SCAN+rVV10": 2.63, "HSE06-D3(BJ)": 2.46, "rev-vdW-DF2": 2.17, "RPBE": 1.42, "ωB97M-V": 2.54}, "agreement": "The 4 methods with dispersion agree on the sign, and span 0.46 eV, or 17% of r²SCAN+rVV10's value. RPBE, without dispersion, has the same sign as r²SCAN+rVV10."}], "notes": ["With 1 CF₃COO, 1 of the surface's own O has changed site. That state's energy includes this, on which the methods can differ much.", "With 1 CF₃COO, the Zn atom has moved 4.9 Å from its site, and is already partly removed.", "Around the vacancy, 1 of the surface's own O has changed site. That state's energy includes this, on which the methods can differ much."], "states": {"about": "All of these are r²SCAN+rVV10's, unless a key names another method. An atom's number is its place in the cell, and a bonded neighbour is any atom within about 1.3 times the sum of the covalent radii. A slab's gap and edges are those of the whole thin slab at its k-points, surface states and underside included, so they aren't the material's own. Where a molecule has no bound empty level, its LUMO is a state of its box. The dipole is the whole cell's, and is positive where its positive end is on top. Numbers differ from state to state. Positions are those of the reacting atom, its ligands and their bonded neighbours, or of the atoms around a vacancy, with the vacuum along +z.", "each": [{"state": "the starting surface", "formula": "Zn₆₄O₄₈F₃₂", "bonded_neighbours_Å": {"Zn131": "F139 1.92, F144 1.94, F122 2.08, F107 2.23, O117 2.01"}, "bonds_that_tie_it_to_the_surface_Å": {"Zn131": [1.92, 1.94, 2.01, 2.08, 2.23]}, "bader_charges_e": {"Zn131": 1.46}, "gap_eV": {"r²SCAN+rVV10": 1.79, "HSE06-D3(BJ)": 3.08}, "band_edges_from_the_vacuum_eV": {"r²SCAN+rVV10": {"highest_filled": -7.93, "lowest_empty": -6.14}, "HSE06-D3(BJ)": {"highest_filled": -8.88, "lowest_empty": -5.8}}, "dipole_e_Å": -0.04, "positions_Å": "F107 -1.09 4.79 15.83; O117 0.61 7.13 16.27; F122 1.87 4.48 16.88; Zn131 0.19 5.58 17.47; F139 -0.90 4.21 18.26; F144 0.99 6.71 18.82"}, {"state": "the surface with 1 CF₃COO on its Zn atom and 1 F fewer", "formula": "Zn₆₄C₂O₅₀F₃₄", "other_starts_relaxed_by_dft_lie_higher_by_eV": [0.36, 0.36, 0.42, 0.52], "bonded_neighbours_Å": {"Zn131": "O150 1.94, O125 2.00, F137 1.98, F142 2.00, F138 2.16"}, "bonds_that_tie_it_to_the_surface_Å": {"Zn131": [1.98, 2.0, 2.0, 2.16]}, "ligands'_bonds_to_metal_atoms_Å": ["CF₃COO: O144–Zn133 1.94, O150–Zn131 1.94"], "rise_from_its_starting_place_Å": 1.41, "bader_charges_e": {"Zn131": 1.47, "O144": -1.23, "O150": -1.22, "sum over the ligands": -0.7}, "gap_eV": {"r²SCAN+rVV10": 1.83, "HSE06-D3(BJ)": 3.13}, "band_edges_from_the_vacuum_eV": {"r²SCAN+rVV10": {"highest_filled": -7.56, "lowest_empty": -5.73}, "HSE06-D3(BJ)": {"highest_filled": -8.48, "lowest_empty": -5.35}}, "dipole_e_Å": 0.26, "positions_Å": "O125 3.77 7.25 17.04; Zn131 4.52 7.48 18.88; Zn133 2.20 8.45 17.38; F137 6.32 8.16 18.39; F138 3.63 9.43 18.62; F142 5.41 5.69 18.79; O144 1.32 7.67 18.93; C145 1.90 7.20 19.94; C146 0.94 6.64 21.02; F147 0.47 5.46 20.58; F148 -0.09 7.46 21.21; F149 1.56 6.44 22.18; O150 3.12 7.09 20.17"}, {"state": "CF₃COOH", "formula": "C₂HO₂F₃", "bonded_neighbours_Å": {"H1": "O2 0.97"}, "bader_charges_e": {"H1": 0.61, "O8": -1.18}}, {"state": "HF", "formula": "HF", "bonded_neighbours_Å": {"H1": "F2 0.92"}, "bader_charges_e": {"H1": 0.72, "F2": -0.72}}, {"state": "the surface without its Zn atom and 2 F", "formula": "Zn₆₃O₄₈F₃₀", "other_starts_relaxed_by_dft_lie_higher_by_eV": [0.12, 0.54, 0.57], "bonded_neighbours_Å": {"F141": "Zn113 2.04, Zn101 2.05, Zn132 2.16", "F122": "Zn110 1.92, Zn115 1.98", "Zn113": "O126 1.84, O97 1.94, F124 1.99, F141 2.04", "Zn112": "O127 1.84, O95 1.94, F124 1.99, F106 2.04", "Zn101": "O99 1.93, O79 1.94, O76 1.96, F141 2.05", "Zn135": "O128 1.86, O120 1.96, F139 1.93, F106 2.23", "Zn91": "O78 1.94, O96 1.94, O76 1.95, F106 2.04", "O117": "Zn90 1.93, Zn109 1.94, Zn132 1.97, Zn130 2.05"}, "gap_eV": {"r²SCAN+rVV10": 1.8, "HSE06-D3(BJ)": 3.09}, "dipole_e_Å": 0.03, "positions_Å": "Zn91 -0.54 4.08 14.19; Zn101 1.22 6.85 14.25; Zn112 -2.98 5.39 16.13; Zn113 -1.09 8.41 16.19; O117 2.30 10.07 16.04; F122 2.46 4.15 17.10; Zn135 -1.55 2.36 17.23; F141 0.70 7.43 16.14"}, {"state": "ZnF(CF₃COO)", "formula": "ZnC₂O₂F₄", "bonded_neighbours_Å": {"Zn1": "F2 1.73, O3 2.00, O9 2.04, C4 2.31"}, "bader_charges_e": {"Zn1": 1.36, "F2": -0.69, "O3": -1.19, "O9": -1.19}, "homo_lumo_gap_eV": {"r²SCAN+rVV10": 5.57, "HSE06-D3(BJ)": 7.08}, "positions_Å": "Zn1 7.32 9.74 9.59; F2 6.43 10.92 10.50; O3 7.38 7.95 8.70; C4 8.58 8.22 8.40; C5 9.38 7.16 7.61; F6 10.59 7.61 7.29; F7 9.51 6.06 8.36; F8 8.72 6.84 6.49; O9 9.11 9.31 8.73"}, {"state": "ZnF₂", "formula": "ZnF₂", "bonded_neighbours_Å": {"Zn1": "F3 1.71, F2 1.71"}, "bader_charges_e": {"Zn1": 1.36, "F3": -0.68}}]}, "run_times": ["r²SCAN+rVV10 relaxation in our DFT code, with the learned potential PET-MAD choosing the steps, 13 runs (141 to 150 atoms): 41 to 364 s each on 16 vCPUs (AMD EPYC, Intel Xeon, Intel Xeon 6975P-C).", "r²SCAN+rVV10 single point in our DFT code, with a search for lower electronic states, 13 runs (141 to 150 atoms): 67 to 314 s each on 16 vCPUs (AMD EPYC, AMD EPYC 9755, Intel Xeon, Intel Xeon 6975P-C).", "search for low forms with the learned potential PET-MAD and D3(BJ), 6 runs (141 to 150 atoms): 1,635 to 4,819 s each on 16 vCPUs (AMD EPYC).", "search for low forms with the learned potential PET-MAD and D3(BJ) (144 atoms): 1,918 s on 32 vCPUs (AMD EPYC).", "rev-vdW-DF2 single point in our DFT code, with a search for lower electronic states, 4 runs (141 to 150 atoms): 48 to 144 s each on 16 vCPUs (AMD EPYC, AMD EPYC 9755, Intel Xeon 6975P-C).", "RPBE single point in our DFT code, with a search for lower electronic states, 4 runs (141 to 150 atoms): 33 to 107 s each on 16 vCPUs (AMD EPYC, AMD EPYC 9755, AMD EPYC 9R45).", "HSE06-D3(BJ) single point in our DFT code, with a search for lower electronic states (144 atoms): 15 s on one H200.", "ωB97M-V single point in our DFT code, with a search for lower electronic states (144 atoms): 29 s on one H200.", "HSE06-D3(BJ) single point in our DFT code, with a search for lower electronic states (150 atoms): 18 s on one H100.", "ωB97M-V single point in our DFT code, with a search for lower electronic states (150 atoms): 34 s on one H100.", "search for a molecule's low forms with the learned potential OrbMol-v2, 4 runs (2 to 9 atoms): 10 to 22 s each on 8 vCPUs (AMD EPYC, Intel Xeon).", "r²SCAN+rVV10 relaxation of a molecule in our DFT code, with the learned potential OrbMol-v2 choosing the steps, 4 runs (2 to 9 atoms): 12 to 41 s each on 16 vCPUs (AMD EPYC, Intel Xeon).", "r²SCAN+rVV10 single point of a molecule in our DFT code, with a search for lower electronic states, 4 runs (2 to 9 atoms): 30 to 213 s each on 8 vCPUs (AMD EPYC, Intel Xeon).", "rev-vdW-DF2 single point of a molecule in our DFT code, with a search for lower electronic states, 4 runs (2 to 9 atoms): 16 to 127 s each on 8 vCPUs (AMD EPYC, Intel Xeon).", "RPBE single point of a molecule in our DFT code, with a search for lower electronic states, 4 runs (2 to 9 atoms): 9 to 83 s each on 8 vCPUs (AMD EPYC, Intel Xeon).", "HSE06-D3(BJ) single point of a molecule in our DFT code, with a search for lower electronic states (8 atoms): 15 s on one H200.", "ωB97M-V single point of a molecule in our DFT code, with a search for lower electronic states (8 atoms): 19 s on one H200.", "HSE06-D3(BJ) single point of a molecule in our DFT code, with a search for lower electronic states, 2 runs (2 to 3 atoms): 19 to 22 s each on 8 vCPUs (AMD EPYC).", "ωB97M-V single point of a molecule in our DFT code, with a search for lower electronic states, 2 runs (2 to 3 atoms): 60 to 66 s each on 8 vCPUs (AMD EPYC).", "HSE06-D3(BJ) single point in our DFT code, with a search for lower electronic states, 2 runs (141 atoms): 345 to 509 s each on 16 vCPUs (AMD EPYC, Intel Xeon).", "ωB97M-V single point in our DFT code, with a search for lower electronic states, 2 runs (141 atoms): 937 to 1,202 s each on 16 vCPUs (AMD EPYC).", "HSE06-D3(BJ) single point of a molecule in our DFT code, with a search for lower electronic states (9 atoms): 45 s on 16 vCPUs (AMD EPYC).", "ωB97M-V single point of a molecule in our DFT code, with a search for lower electronic states (9 atoms): 164 s on 16 vCPUs (Intel Xeon)."]}